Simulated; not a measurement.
{"formula": "La5Bi3", "space_group": "P6_3/mcm", "property": "electron–phonon coupling and superconductivity", "method": {"name": "An attempt at harmonic phonons and their coupling to the electrons by linear response in r²SCAN, without spin–orbit coupling, and then at the isotropic Eliashberg equations, with an assumed μ* of 0.13, the conventional value (arXiv:cond-mat/9604124), which we take at the phonons' root mean square energy", "program": "dft", "known_error": "In our tests on 39 superconductors it gave 0.3 to 5.5 times the measured transition temperature, and typically 1.3 times, on 20 its λ was typically 1.5 times the value inferred from experiment, and a few metals that hardly superconduct, or don't, got transitions of up to 12 K."}, "notes": ["Spin fluctuations are left out, and if they are strong here they would lower the transition, or remove it. Spin–orbit coupling is left out, which may matter with Bi.", "The second relaxation and the linear response have no dispersion forces."], "caution": "Some of these results are doubtful; see the notes after them.", "values": {"electron_phonon_coupling_lambda": null, "superconducting_temperature_K": null}, "structure": {"cell": {"a": 9.688, "c": 6.7}, "sites": [["La", "4d", "1/3", "2/3", 0], ["La", "6g", 0.2522, 0, 0.25], ["Bi", "6g", 0.6156, 0, 0.25]], "relaxed_in": "r²SCAN+rVV10", "starting_structure": "a calculated one from the Materials Project"}, "ground_state": {"method": "r²SCAN+rVV10", "program": "dft", "energy_above_hull_meV_per_atom": 12, "magnetic_order": "ferromagnetic", "kind_of_order_is_decided_in_this_method": false}, "notes_on_the_results": {"notes": ["No value is given. The ground state has moments, which a run in PBEsol didn't keep, and this calculation is of the crystal without them.", "The run's numbers follow all the same. They may be far off.", "The DFT code relaxed the crystal again in r²SCAN, where its volume is 1.8% larger. Linear response gave its harmonic phonons and their coupling to the electrons, on a mesh that stands for a supercell 13 Å wide. The electrons' smearing of 0.4 eV, with which the phonons were calculated, can hide a weak charge-density wave. For the sums over the Fermi surface, the phonons and their coupling were interpolated onto a much denser mesh.", "Coupling: λ = 0.44, with 1.07 states per eV per atom at r²SCAN's Fermi level. The density of states is averaged over much less than 0.1 eV, and a mean over that range differs from it. The phonons that couple have a logarithmic mean of 9.2 meV and a root mean square of 10.2 meV, so λ⟨ω²⟩ = 45 meV². That product goes inversely as the mass of the atoms that move, so it weighs light atoms most, and compares the strength of scattering only between crystals of like masses. The highest phonon is 16.3 meV.", "Phonons under 9.3 meV give half of λ. By wavevector, the 44% of the zone that couples most strongly gives half. The three lowest of the 48 branches give 8%. By the atoms that move, La gives 0.27 and Bi gives 0.17.", "Transition: the isotropic Eliashberg equations give 0.31 K with an assumed repulsion of μ* = 0.13 at the phonons' root mean square energy, 0.65 K with 0.10 and 0.12 K with 0.16. McMillan's formula gives 0.35 K, and Allen and Dynes's 0.36 K.", "The anisotropic equations, which let the gap vary over the Fermi surface as it can in a clean crystal, and follow the density of states away from the Fermi level, give 0.41 K. At a quarter of that temperature, the middle 90% of the states at the Fermi level have gaps of 0.042 to 0.079 meV, a spread of 64% of their mean. With a transition under 1 K, that spread is unsure, and isn't among the values.", "The coupling makes the electrons 1 + λ = 1.44 times as heavy, and with that their heat capacity over the temperature is γ = 28.83 mJ/(mol K²) per formula unit. The bands alone give a plasma energy of E = 2.5 eV and a Fermi speed of v = 0.28 × 10⁶ m/s, in the mean over directions. Without defects, the London penetration depth is then ħc√(1 + λ)/E = 93 nm. Mitrović's fit gives a superconducting gap of Δ = 0.0477 meV for the isotropic transition, and so a coherence length of ħv/(πΔ(1 + λ)) = 870 nm.", "With an eighth of the points on the mesh for the Fermi surface, λ comes out 1% higher, and the transition within 0.1 K. The full mesh's density of states is within 3% of the converged one. The phonons' own mesh wasn't refined.", "The remaining notes are on the crystal's structure and ground state.", "Learned potentials relaxed some other structures of this formula and put them higher, and DFT didn't calculate them, so one may still be lower.", "The magnetic order is undecided, since the lowest states are too close to rank with confidence. DFT often gives a metal weak moments that the real one lacks, so this one's may not be real."]}, "run_times": {"this_property": ["r²SCAN single point, 2 runs (16 atoms): 14 s (36 k-points) and 38 s (200 k-points) on 4 vCPUs (AMD EPYC).", "r²SCAN relaxation (16 atoms, 96 k-points, 4 steps): 14 s on 16 vCPUs (AMD EPYC).", "r²SCAN DFPT electron–phonon coupling with its ground state, Boltzmann resistivity and Eliashberg equations (16 atoms, 4×4×4 k-mesh, 2×2×2 q-mesh, 12×12×12 fine k- and q-mesh): 32 min on 60 vCPUs (Intel Xeon).", "Together these used 32 vCPU-hours."]}}